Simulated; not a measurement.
{"formula": "WMoS4", "space_group": "P-3m1", "property": "point defect", "of": {"defect": "W on Mo's site"}, "method": {"name": "r²SCAN+rVV10 supercell at one k-point, searched from several starting structures in PBEsol, corrected for its size, and set against HSE06's band edges", "program": "VASP 6.6.1, with our DFT code for the band edges and the permittivity, and pydefect 0.10.1 for the correction", "known_error": "This sort of defect wasn't checked systematically, but donors' levels deeper than 0.1 eV were 0.4 eV from measured ones on average, and anion vacancies' 0.6 eV; formation energies were 0.5 eV off for Schottky and Frenkel pairs, nearly all in halides, and a like calculation of neutral oxygen vacancies was 0.8 eV off."}, "notes": ["Charges from +2 to −2 were calculated, in a supercell of 108 atoms whose images lie 9.5 Å apart. There, at one mean-value k-point, away from Γ, VASP relaxed 13 defect structures with PBEsol, and then, with r²SCAN+rVV10, the best at each charge that the defect held. A relaxation stops, often at its first step in the second functional, once it is predicted to gain under 4 meV more in the first or 8 meV in the second, and that gain is counted. One that runs out of steps may have up to 50 meV left. The size correction (after Kumagai and Oba) uses a static permittivity of 5.6 to 14.0 by axis.", "Where W has a partly filled d or f shell, its levels are less sure, since r²SCAN misplaces such a shell.", "An electron that might trap itself beside it wasn't sought. Only the nearest neighbours are listed, so longer bonds may be left out."], "caution": "The crystal's structure or ground state is in some doubt; see the notes after the results.", "structure": {"cell": {"a": 3.172, "c": 24.925}, "sites": [["W", "2d", "1/3", "2/3", 0.1253], ["Mo", "2d", "1/3", "2/3", 0.6247], ["S", "2d", "1/3", "2/3", 0.3128], ["S", "2d", "1/3", "2/3", 0.4377], ["S", "2d", "1/3", "2/3", 0.8121], ["S", "2d", "1/3", "2/3", 0.9374]], "relaxed_in": "r²SCAN+rVV10", "starting_structure": "a calculated one from the Alexandria database"}, "values": {"host_band_gap_eV": 1.35, "stable_charges": [0], "transition_levels": [], "formation_energy_with_fermi_level_at_valence_band_top_eV": {"0": 0.03}, "formation_energy_with_fermi_level_in_mid_gap_eV": 0.03, "growth_for_these_energies": {"favours_the_defect": "most", "chemical_potentials_from_elements_at_0_K_eV": {"W": 0.0, "Mo": -0.23}, "in_equilibrium_with": ["solid WS₂ from the Materials Project"]}}, "ground_state": {"method": "r²SCAN+rVV10", "program": "our DFT code", "energy_above_hull_meV_per_atom": 0, "magnetic_order": "none"}, "notes_on_the_results": {"notes": ["Aligned by the mean electrostatic potential, HSE06's valence-band top lies 0.25 eV below r²SCAN+rVV10's, and its conduction-band bottom 0.09 eV above r²SCAN+rVV10's, whose gap is 1.01 eV with the supercell's settings. These values leave out spin–orbit coupling, which narrows the ground state's gap by 0.02 eV. Unless it is said below, a deep level stays put while those edges move, so its depth changes by that edge's shift.", "The defect is neutral at every Fermi level, with no level in the gap.", "At a charge of 0, it has 6 S at 2.40 Å, where Mo had 6 S at 2.40 Å.", "The remaining notes are on the crystal's structure and ground state.", "The crystal's relaxation moved far from the starting structure.", "At its size, the gap in r²SCAN+rVV10 is typically 20 to 40% too narrow, by our tests, and can be under half the real one."]}, "run_times": {"this_property": ["Our DFT code, r²SCAN single point, 2 runs (12 atoms): 4 s (49 k-points) and 21 s (225 k-points) on 4 vCPUs.", "Our DFT code, r²SCAN single point with band energies (12 atoms, 144 k-points, bands at 122 k-points): 8 s on 16 vCPUs (AMD EPYC).", "Our DFT code, r²SCAN single point with band energies, 3 runs (12 atoms, 144 k-points): from 6 s (bands at 21 k-points) to 20 s (bands at 17 k-points) on 4 vCPUs, summing to 34 s.", "Our DFT code, HSE06 single point with band energies (12 atoms, 144 k-points, bands at 1 k-point): 1.9 min on 16 vCPUs (AMD EPYC).", "Our DFT code, HSE06 single point (12 atoms, 144 k-points): 61 s on 16 vCPUs (AMD EPYC).", "Our DFT code, r²SCAN DFPT Γ-point phonons, permittivity and Born charges with their ground state (12 atoms, 144 k-points, further k-points of its own for the field's response): 44 s on 16 vCPUs (AMD EPYC).", "pydefect, finite-size charge corrections, 12 runs: 2 to 3 s each on 4 vCPUs (Intel Xeon), summing to 32 s.", "Its runs, timed or not, include those on the perfect crystal, and any on an element, but not those behind its hull of competing phases."]}}